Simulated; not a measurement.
{"formula": "Ba2CuFe2F14", "space_group": "C2/c", "property": "relaxed structure and formation energy", "method": {"name": "r²SCAN+U (U = 2.5 eV on Fe)", "program": "dft", "known_error": "On oxides and halides with a U in our tests, it missed measured formation enthalpies by 0.03 eV per atom and volumes by 1% on average. Its competing phases and elements may have used any of our builds. Put on one zero, their energies agreed within 0.13 meV per atom in nine of ten, but about one magnetic run in fifty ended in another state."}, "notes": ["A learned potential took the relaxation's first steps, and DFT finished it. No distortion of lower symmetry was looked for, except any that an order of spins or orbitals brings, so the crystal may be unstable against one.", "The hull is built from a list of measured and predicted phases of these elements, in the same method. Most of those were relaxed by a learned potential and then loosely by DFT, which in a few left the potential's cell as it was.", "The energies of the metals with a U, and of O₂, F₂ and Cl₂, each have a shift that is fitted to measured formation enthalpies.", "In our tests on fluorides of Cr and Co, the method favoured the metal's higher valence by about 0.2 eV per metal atom, which bears on the energy above the hull.", "A label such as F1 counts that element's sites, in the structure's order.", "The formation energy is relative to bcc Ba, fcc Cu, Fe's fitted energy and F₂'s fitted energy.", "Our list of phases has no other structure of this formula, so none was compared.", "r²SCAN+U can choose the wrong magnetic order, or give one to a crystal that really has none."], "caution": "Some of these results are doubtful; see the notes after them.", "structure": {"cell": {"a": 13.963, "b": 5.136, "c": 15.175, "beta": 93.84}, "sites": [["Ba", "8f", 0.181, 0.4916, 0.1245], ["Cu", "4a", 0, 0, 0], ["Fe", "8f", 0.1176, 0.5062, 0.3749], ["F", "8f", 0.0052, 0.4662, 0.667], ["F", "8f", 0.0771, 0.0396, 0.1037], ["F", "8f", 0.0693, 0.3105, 0.4795], ["F", "8f", 0.1, 0.1906, 0.9443], ["F", "8f", 0.1446, 0.2126, 0.315], ["F", "8f", 0.1814, 0.2998, 0.7884], ["F", "8f", 0.2352, 0.5182, 0.9414]], "relaxed_in": "r²SCAN+U (U = 2.5 eV on Fe)", "before_relaxation": {"source": "a calculated one from the Alexandria database", "space_group": "C2/c", "cell": {"a": 14.129, "b": 5.55, "c": 14.74, "beta": 92.58}, "sites": [["Ba", "8f", 0.1926, 0.4667, 0.1285], ["Cu", "4a", 0, 0, 0], ["Fe", "8f", 0.1139, 0.4941, 0.3725], ["F", "8f", 0.0143, 0.4964, 0.6576], ["F", "8f", 0.0564, 0.0161, 0.1105], ["F", "8f", 0.0866, 0.2656, 0.4746], ["F", "8f", 0.0924, 0.2257, 0.9626], ["F", "8f", 0.1603, 0.2414, 0.2995], ["F", "8f", 0.1622, 0.2823, 0.7879], ["F", "8f", 0.2354, 0.4888, 0.9414]]}}, "values": {"formation_energy_eV_per_atom": -2.81, "energy_above_hull_meV_per_atom": 45, "band_gap_eV": 0.06, "gap_is_direct": false, "least_direct_gap_eV": 0.07, "density_g_per_cm3": 4.38, "volume_Å3_per_atom": 14.29, "magnetic_order": "ferrimagnetic", "kind_of_order_is_decided_in_this_method": false, "net_moment_μB_per_formula_unit": 7.0, "dimensions_of_bonding": 3, "is_polar": false, "nearest_neighbours_Å": {"Fe–F": 1.79, "Cu–F": 1.86, "Ba–F": 2.59}, "neighbours": {"Ba": "12 F at 2.59 to 3.30 Å [1 more F at 3.43 Å]", "Cu": "6 F (2 at 1.86, 2 at 1.90 and 2 at 1.94 Å) [CuF₆ octahedron, angles 85 to 95°]", "Fe": "6 F at 1.79 to 2.03 Å [FeF₆ octahedron, uneven bonds, angles 83 to 101°]", "F1": "1 Fe at 1.79 Å and 1 Ba at 2.59 Å", "F2": "1 Cu at 1.86 Å and 2 Ba at 2.74 and 3.17 Å", "F3": "1 Cu at 1.90 Å, 1 Fe at 2.03 Å (Cu–F–Fe 138°) and 1 Ba at 2.80 Å", "F4": "1 Fe at 1.91 Å and 1 Cu at 1.94 Å (Fe–F–Cu 141°)", "F5": "1 Fe at 1.81 Å and 2 Ba at 2.79 and 3.30 Å", "F6": "1 Fe at 1.91 Å and 2 Ba at 2.71 Å", "F7": "1 Fe at 1.87 Å and 3 Ba (1 at 2.93, 1 at 2.98 and 1 at 3.06 Å)"}, "shortest_distances_of_other_pairs_Å": {"Cu–Fe": 3.63, "Ba–Fe": 3.76, "Ba–Cu": 3.96}, "lowest_mixture_of_other_formulas": [{"formula": "BaFeF6", "space_group": "C2/m", "share_of_atoms": 0.421, "formation_energy_eV_per_atom": -2.986, "structure_is_by_analogy": true}, {"formula": "Ba3Cu2F12", "space_group": "Pnnm", "share_of_atoms": 0.298, "formation_energy_eV_per_atom": -3.098, "structure_is_by_analogy": true}, {"formula": "FeF3", "space_group": "R-3c", "share_of_atoms": 0.14, "formation_energy_eV_per_atom": -2.638, "structure_is_from": "the Materials Project"}, {"formula": "CuFeF6", "space_group": "R32", "share_of_atoms": 0.14, "formation_energy_eV_per_atom": -2.159, "structure_is_from": "our own calculations"}], "energy_above_that_mixture_meV_per_atom": 45}, "notes_on_the_results": {"notes": ["Through its 12 F, Ba shares a face with 1 Fe, edges with 6 Ba, 2 Cu and 3 Fe, and a corner with 1 Fe. Through its 6 F, Cu shares edges with 4 Ba, and corners with 4 Fe. Through its 6 F, Fe shares a face with 1 Ba, edges with 3 Ba, and corners with 1 Ba and 2 Cu.", "The magnetic order is undecided, since the lowest states are too close to rank with confidence.", "Occupations of the d shells' natural orbitals, out of 1 for each spin, with U = 2.5 eV on Fe: Fe, majority 0.99 × 3, 0.98, 0.82 and minority 0.27, 0.23, 0.13, 0.11, 0.10.", "The electrons with a U may settle in several states, and this is the lowest that a search found in this cell.", "The band gap is indirect, from Γ to the zone-boundary point k = (0.5, 0.5, 0). Both edges of the gap belong to the majority spin. The least direct gap within one spin lies at a point near k = (0.18, 0.3, 0.01). Here k is in the reciprocal axes of the conventional cell.", "The crystal has moments on Cu, which has no U, and in our tests on such compounds so narrow a gap in r²SCAN+U was typically a seventh of HSE06's."]}, "run_times": {"relaxation_and_ground_state": ["The learned potential PET-OMat, first guess at the structure, which DFT may not use (38 atoms): 9 s on 4 vCPUs (Intel Xeon).", "r²SCAN+U single point, 32 runs: from 13 s (38 atoms, 12 k-points, spin-polarised, light settings) to 2.0 min (38 atoms, 40 k-points, spin-polarised, light settings) on 16 vCPUs, summing to 28 min.", "r²SCAN+U search for the lowest filling of the orbitals, 3 runs (38 atoms, 9 k-points, spin-polarised, light settings): 2.1 to 51 min each on 4 vCPUs (Intel Xeon), summing to 58 min.", "r²SCAN+U single point, 2 runs (38 atoms, 24 k-points, spin-polarised): 95 s to 13 min each on 16 vCPUs (Intel Xeon).", "r²SCAN+U relaxation (38 atoms, 80 k-points, spin-polarised, 17 steps): 42 min on 16 vCPUs (Intel Xeon).", "r²SCAN+U relaxation, 6 runs (spin-polarised): from 84 s (38 atoms, 80 k-points, 10 steps) to 6.4 min (38 atoms, 40 k-points, 15 steps) on 16 vCPUs, summing to 19 min.", "r²SCAN+U single point with band energies, 2 runs (38 atoms, 180 k-points, spin-polarised): 2.2 min (bands at 53 k-points) and 4.2 min (bands at 159 k-points) on 16 vCPUs (Intel Xeon).", "Together these used 33 vCPU-hours."]}}